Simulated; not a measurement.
{"material": "monolayer WSSe (S side down) on Pb(111)", "family": "contacts to monolayer semiconductors", "design": {"channel": "S-down-WSSe", "contact": "Pb", "face": null}, "system": "monolayer WSSe (S side down) on Pb(111)", "channel": "WSSe (S side down)", "contact": "Pb", "contact_structure": "fcc", "contact_face": "(111)", "method": "One unstrained sheet on a slab of the contact, relaxed in r²SCAN+rVV10 by our DFT code, with 0.1 eV of Gaussian smearing, from a structure that the learned potential PET-MAD had chosen and relaxed. The free sheet's HSE06 band edges, with spin–orbit shifts from r²SCAN in VASP, are placed by the electrostatic potential at the sheet's innermost atoms. The values are the cells' weighted mean.", "check_against_measurements": {"summary": "Against published spectra of 18 monolayers on clean conductors (such as those of Bruix et al.), hole barriers were 0.20 eV off (root mean square, and 0.64 at worst), and the change from one channel to another 0.13 eV off, while three monolayer transistors' electron barriers (Xing et al. and Liu et al.) were 0.16 to 0.63 eV under the calculated ones. The change from one contact to another is much less sure: in those spectra it was 0.23 eV off, no better than predicting no change (0.20), and in devices, mostly of thicker flakes that were calculated as one sheet, it was 0.34 eV off against 0.42, a gain that rests on one laboratory's series, with only 5 of 14 large calculated changes measured at half their size or more. One more measured contact gave no result, as its relaxation didn't settle. A later comparison, with one spectrum each of MoSSe, WSSe, PtTe₂, phosphorene, arsenene and PbI₂ (such as that of Sakano et al.), was worse: their hole barriers were 0.38 eV off (0.73 for phosphorene), and a change of channel 0.41 eV, against 0.73 for predicting none. Beyond those, only the dichalcogenides of Mo and W, PtSe₂, InSe and GaSe were compared. The other properties, the metallic compounds and most of the other contacts weren't.", "properties": {"electron barrier": {"bar": "missed, with an error of 0.23 eV in a change of contact in spectra, against 0.20 for predicting no change, though it met the bar in devices and, over all the spectra, for a change of channel", "least_change_taken_as_resolved": "0.45 eV"}, "hole barrier": {"bar": "missed, with an error of 0.23 eV in a change of contact in spectra, against 0.20 for predicting no change, though it met the bar in devices and, over all the spectra, for a change of channel", "least_change_taken_as_resolved": "0.45 eV"}}, "failed": {"a barrier's change between two contacts, against spectra": "an error in a change of 0.23 eV, against a bar of 0.40 and 0.20 for predicting no change, though it beat that against devices"}}, "limits": "This is an ideal, clean and static contact to an undoped sheet, unlike a metal that is evaporated straight onto one. The free sheet's edges are moved rigidly, which leaves out the contact's screening of the gap and the mixing of their states. Barriers read from transistors can be far lower. Only pure Fe, Co and Ni have spin, and no charge density wave is looked for, though a contact's free top layer can relax into one. The sheet can shift one thin slab's work function by up to about 0.3 eV.", "notes": ["its edges are moved with the potential at its middle, so once carriers enter a band that lies on one side, the barriers can be off by about 0.3 eV"], "definitions": "The electron barrier is the sheet's conduction edge less the Fermi level, and the hole barrier the Fermi level less its valence edge. The spacing is between the two facing planes of atoms. The work of separation parts the two without letting either relax.", "free_sheet": {"structure": "Janus 2H", "lattice_A": [3.233, 3.233], "ionisation_energy_eV": 5.964, "electron_affinity_eV": 4.034}, "values": {"electron_barrier_eV": 0.324, "hole_barrier_eV": 1.606, "work_function_of_slab_underside_eV": 3.862, "vacuum_level_change_on_adding_sheet_eV": -0.182, "rigid_work_of_separation_J_per_m2": 0.41, "spacing_between_outer_planes_A": 3.296}, "cells": [{"contact_thickness": "4 planes", "contact_strains": [0.0057, 0.0057], "area_A2": 171.99, "weight": 0.5, "values": {"electron_barrier_eV": 0.425, "hole_barrier_eV": 1.505, "work_function_of_slab_underside_eV": 4.014, "vacuum_level_change_on_adding_sheet_eV": -0.234, "rigid_work_of_separation_J_per_m2": 0.386, "spacing_between_outer_planes_A": 3.334}, "largest_force_eV_per_A": 0.039, "structure_from_learned_potential": {"cell_A": [[-1.616, -13.999, 0.0], [11.315, -8.4, 0.0], [0.0, 0.0, 28.984]], "symbols": ["W", "S", "Se", "W", "S", "Se", "W", "S", "Se", "W", "S", "Se", "W", "S", "Se", "W", "S", "Se", "W", "S", "Se", "W", "S", "Se", "W", "S", "Se", "W", "S", "Se", "W", "S", "Se", "W", "S", "Se", "W", "S", "Se", "W", "S", "Se", "W", "S", "Se", "W", "S", "Se", "W", "S", "Se", "W", "S", "Se", "W", "S", "Se", "Pb", "Pb", "Pb", "Pb", "Pb", "Pb", "Pb", "Pb", "Pb", "Pb", "Pb", "Pb", "Pb", "Pb", "Pb", "Pb", "Pb", "Pb", "Pb", "Pb", "Pb", "Pb", "Pb", "Pb", "Pb", "Pb", "Pb", "Pb", "Pb", "Pb", "Pb", "Pb", "Pb", "Pb", "Pb", "Pb", "Pb", "Pb", "Pb", "Pb", "Pb", "Pb", "Pb", "Pb", "Pb", "Pb", "Pb", "Pb", "Pb", "Pb", "Pb", "Pb", "Pb", "Pb", "Pb", "Pb", "Pb", "Pb", "Pb", "Pb", "Pb", "Pb", "Pb", "Pb"], "positions_A": [[4.043, -28.485, 20.283], [4.044, -26.619, 18.756], [4.044, -26.619, 21.983], [2.428, -25.684, 20.284], [2.426, -23.819, 18.756], [2.427, -23.817, 21.984], [0.809, -22.885, 20.284], [0.812, -21.02, 18.754], [0.81, -21.018, 21.982], [8.892, -31.288, 20.281], [8.893, -29.419, 18.764], [8.893, -29.418, 21.978], [7.273, -28.483, 20.281], [7.278, -26.618, 18.754], [7.277, -26.618, 21.982], [5.66, -25.686, 20.282], [5.66, -23.82, 18.759], [5.659, -23.818, 21.982], [4.041, -22.884, 20.283], [4.044, -21.018, 18.76], [4.044, -21.018, 21.982], [2.424, -20.084, 20.282], [2.428, -18.219, 18.756], [2.426, -18.219, 21.983], [0.81, -17.285, 20.283], [0.809, -15.418, 18.761], [0.809, -15.418, 21.984], [10.512, -28.483, 20.281], [10.51, -26.616, 18.754], [10.51, -26.618, 21.982], [8.893, -25.684, 20.283], [8.894, -23.819, 18.756], [8.892, -23.819, 21.984], [7.276, -22.887, 20.283], [7.278, -21.019, 18.76], [7.277, -21.019, 21.982], [5.66, -20.083, 20.283], [5.661, -18.218, 18.756], [5.661, -18.219, 21.984], [4.043, -17.287, 20.285], [4.044, -15.421, 18.761], [4.044, -15.42, 21.984], [2.426, -14.485, 20.284], [2.43, -12.618, 18.761], [2.428, -12.618, 21.984], [0.81, -11.685, 20.283], [0.814, -9.82, 18.754], [0.81, -9.819, 21.983], [10.507, -22.883, 20.285], [10.511, -21.019, 18.756], [10.51, -21.018, 21.983], [8.894, -20.084, 20.282], [8.893, -18.219, 18.754], [8.893, -18.218, 21.982], [7.276, -17.284, 20.284], [7.275, -15.42, 18.755], [7.276, -15.419, 21.983], [7.276, -16.784, 15.541], [4.44, -14.723, 15.556], [1.634, -12.62, 15.558], [-1.23, -10.502, 15.56], [7.707, -13.302, 15.56], [4.857, -11.204, 15.539], [2.005, -9.136, 15.54], [-0.802, -7.014, 15.57], [8.088, -9.812, 15.554], [5.264, -7.716, 15.555], [2.43, -5.644, 15.561], [-0.367, -3.523, 15.541], [8.49, -6.319, 15.555], [5.672, -4.22, 15.537], [2.838, -2.101, 15.559], [-0.003, -0.022, 15.537], [6.062, -18.432, 12.772], [3.233, -16.332, 12.772], [0.404, -14.233, 12.772], [8.891, -20.532, 12.772], [6.466, -14.932, 12.772], [3.637, -12.833, 12.772], [0.808, -10.733, 12.772], [9.295, -17.032, 12.772], [6.87, -11.433, 12.772], [4.041, -9.333, 12.772], [1.212, -7.233, 12.772], [9.699, -13.533, 12.772], [7.274, -7.933, 12.772], [4.445, -5.833, 12.772], [1.616, -3.733, 12.772], [10.103, -10.033, 12.772], [6.466, -6.066, 9.73], [3.637, -3.966, 9.73], [0.808, -1.867, 9.73], [9.295, -8.166, 9.73], [5.254, -16.566, 9.73], [2.425, -14.466, 9.73], [-0.404, -12.366, 9.73], [8.082, -18.666, 9.73], [5.658, -13.066, 9.73], [2.829, -10.966, 9.73], [0.0, -8.866, 9.73], [8.487, -15.166, 9.73], [6.062, -9.566, 9.73], [3.233, -7.466, 9.73], [0.404, -5.366, 9.73], [8.891, -11.666, 9.73], [5.254, -7.7, 7.0], [2.425, -5.6, 7.0], [-0.404, -3.5, 7.0], [8.082, -9.8, 7.0], [5.658, -4.2, 7.0], [2.829, -2.1, 7.0], [0.0, 0.0, 7.0], [8.487, -6.3, 7.0], [4.445, -14.699, 7.0], [1.616, -12.599, 7.0], [-1.212, -10.499, 7.0], [7.274, -16.799, 7.0], [4.85, -11.199, 7.0], [2.021, -9.1, 7.0], [-0.808, -7.0, 7.0], [7.678, -13.299, 7.0]]}, "structure_after_dft": {"cell_A": [[-1.616, -13.999, 0.0], [11.315, -8.4, 0.0], [0.0, 0.0, 28.984]], "symbols": ["W", "S", "Se", "W", "S", "Se", "W", "S", "Se", "W", "S", "Se", "W", "S", "Se", "W", "S", "Se", "W", "S", "Se", "W", "S", "Se", "W", "S", "Se", "W", "S", "Se", "W", "S", "Se", "W", "S", "Se", "W", "S", "Se", "W", "S", "Se", "W", "S", "Se", "W", "S", "Se", "W", "S", "Se", "W", "S", "Se", "W", "S", "Se", "Pb", "Pb", "Pb", "Pb", "Pb", "Pb", "Pb", "Pb", "Pb", "Pb", "Pb", "Pb", "Pb", "Pb", "Pb", "Pb", "Pb", "Pb", "Pb", "Pb", "Pb", "Pb", "Pb", "Pb", "Pb", "Pb", "Pb", "Pb", "Pb", "Pb", "Pb", "Pb", "Pb", "Pb", "Pb", "Pb", "Pb", "Pb", "Pb", "Pb", "Pb", "Pb", "Pb", "Pb", "Pb", "Pb", "Pb", "Pb", "Pb", "Pb", "Pb", "Pb", "Pb", "Pb", "Pb", "Pb", "Pb", "Pb", "Pb", "Pb", "Pb", "Pb", "Pb", "Pb"], "positions_A": [[4.045, -28.482, 20.331], [4.046, -26.616, 18.794], [4.046, -26.616, 22.032], [2.431, -25.681, 20.332], [2.429, -23.814, 18.794], [2.429, -23.815, 22.032], [0.812, -22.883, 20.332], [0.812, -21.016, 18.795], [0.813, -21.016, 22.032], [8.896, -31.285, 20.332], [8.895, -29.416, 18.808], [8.895, -29.416, 22.031], [7.276, -28.481, 20.332], [7.279, -26.616, 18.795], [7.279, -26.615, 22.032], [5.662, -25.684, 20.331], [5.66, -23.816, 18.801], [5.662, -23.817, 22.032], [4.044, -22.883, 20.333], [4.047, -21.014, 18.801], [4.045, -21.015, 22.032], [2.428, -20.082, 20.331], [2.429, -18.216, 18.794], [2.429, -18.216, 22.032], [0.813, -17.283, 20.331], [0.812, -15.414, 18.801], [0.811, -15.416, 22.032], [10.514, -28.481, 20.332], [10.514, -26.616, 18.796], [10.512, -26.615, 22.032], [8.896, -25.682, 20.332], [8.894, -23.816, 18.794], [8.895, -23.817, 22.032], [7.279, -22.884, 20.333], [7.28, -21.018, 18.801], [7.28, -21.016, 22.032], [5.663, -20.082, 20.333], [5.663, -18.217, 18.794], [5.663, -18.216, 22.032], [4.046, -17.285, 20.332], [4.044, -15.418, 18.801], [4.046, -15.417, 22.032], [2.429, -14.483, 20.334], [2.432, -12.617, 18.801], [2.43, -12.615, 22.032], [0.812, -11.684, 20.331], [0.812, -9.818, 18.796], [0.813, -9.817, 22.032], [10.509, -22.882, 20.332], [10.512, -21.016, 18.794], [10.511, -21.016, 22.032], [8.896, -20.082, 20.331], [8.895, -18.215, 18.796], [8.895, -18.216, 22.032], [7.278, -17.282, 20.332], [7.277, -15.415, 18.796], [7.278, -15.416, 22.032], [7.265, -16.786, 15.457], [4.43, -14.708, 15.463], [1.633, -12.608, 15.464], [-1.207, -10.489, 15.466], [7.686, -13.308, 15.467], [4.85, -11.174, 15.462], [2.014, -9.114, 15.457], [-0.808, -6.999, 15.48], [8.087, -9.802, 15.462], [5.249, -7.702, 15.462], [2.414, -5.601, 15.467], [-0.389, -3.497, 15.458], [8.487, -6.293, 15.463], [5.679, -4.213, 15.462], [2.828, -2.082, 15.463], [-0.022, -0.012, 15.462], [6.062, -18.432, 12.712], [3.233, -16.332, 12.712], [0.404, -14.233, 12.712], [8.891, -20.532, 12.712], [6.466, -14.932, 12.712], [3.637, -12.833, 12.712], [0.808, -10.733, 12.712], [9.295, -17.032, 12.712], [6.87, -11.433, 12.712], [4.041, -9.333, 12.712], [1.212, -7.233, 12.712], [9.699, -13.533, 12.712], [7.274, -7.933, 12.712], [4.445, -5.833, 12.712], [1.616, -3.733, 12.712], [10.103, -10.033, 12.712], [6.466, -6.066, 9.724], [3.637, -3.966, 9.724], [0.808, -1.867, 9.724], [9.295, -8.166, 9.724], [5.254, -16.566, 9.724], [2.425, -14.466, 9.724], [-0.404, -12.366, 9.724], [8.082, -18.666, 9.724], [5.658, -13.066, 9.724], [2.829, -10.966, 9.724], [0.0, -8.866, 9.724], [8.487, -15.166, 9.724], [6.062, -9.566, 9.724], [3.233, -7.466, 9.724], [0.404, -5.366, 9.724], [8.891, -11.666, 9.724], [5.254, -7.7, 6.996], [2.425, -5.6, 6.996], [-0.404, -3.5, 6.996], [8.082, -9.8, 6.996], [5.658, -4.2, 6.996], [2.829, -2.1, 6.996], [0.0, 0.0, 6.996], [8.487, -6.3, 6.996], [4.445, -14.699, 6.996], [1.616, -12.599, 6.996], [-1.212, -10.499, 6.996], [7.274, -16.799, 6.996], [4.85, -11.199, 6.996], [2.021, -9.1, 6.996], [-0.808, -7.0, 6.996], [7.678, -13.299, 6.996]]}}, {"contact_thickness": "5 planes", "contact_strains": [0.0057, 0.0057], "area_A2": 171.99, "weight": 0.5, "values": {"electron_barrier_eV": 0.223, "hole_barrier_eV": 1.707, "work_function_of_slab_underside_eV": 3.71, "vacuum_level_change_on_adding_sheet_eV": -0.13, "rigid_work_of_separation_J_per_m2": 0.434, "spacing_between_outer_planes_A": 3.257}, "largest_force_eV_per_A": 0.025, "structure_from_learned_potential": {"cell_A": [[-1.616, -13.999, 0.0], [11.315, -8.4, 0.0], [0.0, 0.0, 31.777]], "symbols": ["W", "S", "Se", "W", "S", "Se", "W", "S", "Se", "W", "S", "Se", "W", "S", "Se", "W", "S", "Se", "W", "S", "Se", "W", "S", "Se", "W", "S", "Se", "W", "S", "Se", "W", "S", "Se", "W", "S", "Se", "W", "S", "Se", "W", "S", "Se", "W", "S", "Se", "W", "S", "Se", "W", "S", "Se", "W", "S", "Se", "W", "S", "Se", "Pb", "Pb", "Pb", "Pb", "Pb", "Pb", "Pb", "Pb", "Pb", "Pb", "Pb", "Pb", "Pb", "Pb", "Pb", "Pb", "Pb", "Pb", "Pb", "Pb", "Pb", "Pb", "Pb", "Pb", "Pb", "Pb", "Pb", "Pb", "Pb", "Pb", "Pb", "Pb", "Pb", "Pb", "Pb", "Pb", "Pb", "Pb", "Pb", "Pb", "Pb", "Pb", "Pb", "Pb", "Pb", "Pb", "Pb", "Pb", "Pb", "Pb", "Pb", "Pb", "Pb", "Pb", "Pb", "Pb", "Pb", "Pb", "Pb", "Pb", "Pb", "Pb", "Pb", "Pb", "Pb", "Pb", "Pb", "Pb", "Pb", "Pb", "Pb", "Pb", "Pb", "Pb", "Pb", "Pb", "Pb", "Pb", "Pb", "Pb"], "positions_A": [[4.046, -28.484, 23.076], [4.046, -26.617, 21.549], [4.046, -26.618, 24.776], [2.43, -25.683, 23.078], [2.429, -23.819, 21.549], [2.429, -23.818, 24.777], [0.812, -22.884, 23.078], [0.814, -21.018, 21.548], [0.812, -21.018, 24.776], [8.896, -31.287, 23.075], [8.896, -29.418, 21.558], [8.895, -29.418, 24.772], [7.275, -28.483, 23.075], [7.279, -26.619, 21.548], [7.279, -26.619, 24.776], [5.662, -25.686, 23.076], [5.664, -23.819, 21.552], [5.662, -23.818, 24.776], [4.044, -22.885, 23.077], [4.045, -21.019, 21.553], [4.046, -21.018, 24.776], [2.427, -20.084, 23.076], [2.431, -18.219, 21.549], [2.429, -18.218, 24.776], [0.812, -17.285, 23.076], [0.812, -15.42, 21.553], [0.812, -15.418, 24.776], [10.514, -28.482, 23.075], [10.512, -26.616, 21.548], [10.512, -26.618, 24.776], [8.894, -25.684, 23.078], [8.897, -23.818, 21.549], [8.895, -23.818, 24.777], [7.279, -22.886, 23.077], [7.28, -21.017, 21.553], [7.279, -21.018, 24.776], [5.662, -20.083, 23.077], [5.663, -18.218, 21.549], [5.663, -18.218, 24.777], [4.045, -17.286, 23.078], [4.048, -15.419, 21.552], [4.045, -15.419, 24.776], [2.429, -14.485, 23.075], [2.43, -12.618, 21.553], [2.43, -12.619, 24.776], [0.812, -11.684, 23.076], [0.817, -9.82, 21.548], [0.813, -9.819, 24.776], [10.509, -22.884, 23.078], [10.512, -21.019, 21.549], [10.512, -21.018, 24.776], [8.896, -20.083, 23.076], [8.897, -18.219, 21.548], [8.896, -18.218, 24.776], [7.278, -17.285, 23.078], [7.277, -15.421, 21.548], [7.278, -15.419, 24.776], [7.283, -16.771, 18.373], [4.439, -14.732, 18.395], [1.651, -12.627, 18.399], [-1.238, -10.499, 18.393], [7.73, -13.295, 18.394], [4.867, -11.208, 18.371], [1.999, -9.148, 18.371], [-0.795, -7.017, 18.428], [8.083, -9.814, 18.393], [5.277, -7.708, 18.394], [2.44, -5.664, 18.395], [-0.344, -3.532, 18.374], [8.502, -6.332, 18.395], [5.678, -4.223, 18.369], [2.843, -2.092, 18.399], [0.004, -0.022, 18.368], [6.062, -18.432, 15.581], [3.233, -16.332, 15.581], [0.404, -14.233, 15.581], [8.891, -20.532, 15.581], [6.466, -14.932, 15.581], [3.637, -12.833, 15.581], [0.808, -10.733, 15.581], [9.295, -17.032, 15.581], [6.87, -11.433, 15.581], [4.041, -9.333, 15.581], [1.212, -7.233, 15.581], [9.699, -13.533, 15.581], [7.274, -7.933, 15.581], [4.445, -5.833, 15.581], [1.616, -3.733, 15.581], [10.103, -10.033, 15.581], [6.466, -6.066, 12.693], [3.637, -3.966, 12.693], [0.808, -1.867, 12.693], [9.295, -8.166, 12.693], [5.254, -16.566, 12.693], [2.425, -14.466, 12.693], [-0.404, -12.366, 12.693], [8.082, -18.666, 12.693], [5.658, -13.066, 12.693], [2.829, -10.966, 12.693], [0.0, -8.866, 12.693], [8.487, -15.166, 12.693], [6.062, -9.566, 12.693], [3.233, -7.466, 12.693], [0.404, -5.366, 12.693], [8.891, -11.666, 12.693], [5.254, -7.7, 9.738], [2.425, -5.6, 9.738], [-0.404, -3.5, 9.738], [8.082, -9.8, 9.738], [5.658, -4.2, 9.738], [2.829, -2.1, 9.738], [0.0, 0.0, 9.738], [8.487, -6.3, 9.738], [4.445, -14.699, 9.738], [1.616, -12.599, 9.738], [-1.212, -10.499, 9.738], [7.274, -16.799, 9.738], [4.85, -11.199, 9.738], [2.021, -9.1, 9.738], [-0.808, -7.0, 9.738], [7.678, -13.299, 9.738], [4.041, -9.333, 7.0], [1.212, -7.233, 7.0], [9.699, -13.533, 7.0], [6.87, -11.433, 7.0], [4.445, -5.833, 7.0], [1.616, -3.733, 7.0], [10.103, -10.033, 7.0], [7.274, -7.933, 7.0], [3.233, -16.332, 7.0], [0.404, -14.233, 7.0], [8.891, -20.532, 7.0], [6.062, -18.432, 7.0], [3.637, -12.833, 7.0], [0.808, -10.733, 7.0], [9.295, -17.032, 7.0], [6.466, -14.932, 7.0]]}, "structure_after_dft": {"cell_A": [[-1.616, -13.999, 0.0], [11.315, -8.4, 0.0], [0.0, 0.0, 31.777]], "symbols": ["W", "S", "Se", "W", "S", "Se", "W", "S", "Se", "W", "S", "Se", "W", "S", "Se", "W", "S", "Se", "W", "S", "Se", "W", "S", "Se", "W", "S", "Se", "W", "S", "Se", "W", "S", "Se", "W", "S", "Se", "W", "S", "Se", "W", "S", "Se", "W", "S", "Se", "W", "S", "Se", "W", "S", "Se", "W", "S", "Se", "W", "S", "Se", "Pb", "Pb", "Pb", "Pb", "Pb", "Pb", "Pb", "Pb", "Pb", "Pb", "Pb", "Pb", "Pb", "Pb", "Pb", "Pb", "Pb", "Pb", "Pb", "Pb", "Pb", "Pb", "Pb", "Pb", "Pb", "Pb", "Pb", "Pb", "Pb", "Pb", "Pb", "Pb", "Pb", "Pb", "Pb", "Pb", "Pb", "Pb", "Pb", "Pb", "Pb", "Pb", "Pb", "Pb", "Pb", "Pb", "Pb", "Pb", "Pb", "Pb", "Pb", "Pb", "Pb", "Pb", "Pb", "Pb", "Pb", "Pb", "Pb", "Pb", "Pb", "Pb", "Pb", "Pb", "Pb", "Pb", "Pb", "Pb", "Pb", "Pb", "Pb", "Pb", "Pb", "Pb", "Pb", "Pb", "Pb", "Pb", "Pb", "Pb"], "positions_A": [[4.047, -28.482, 23.033], [4.048, -26.616, 21.497], [4.048, -26.616, 24.733], [2.434, -25.68, 23.034], [2.431, -23.814, 21.498], [2.43, -23.815, 24.735], [0.814, -22.884, 23.034], [0.813, -21.017, 21.499], [0.815, -21.017, 24.734], [8.897, -31.284, 23.035], [8.897, -29.416, 21.511], [8.897, -29.416, 24.735], [7.279, -28.481, 23.035], [7.282, -26.616, 21.499], [7.281, -26.615, 24.734], [5.664, -25.684, 23.032], [5.661, -23.816, 21.505], [5.663, -23.817, 24.734], [4.045, -22.882, 23.035], [4.049, -21.014, 21.505], [4.047, -21.015, 24.734], [2.429, -20.082, 23.032], [2.43, -18.217, 21.497], [2.431, -18.217, 24.733], [0.815, -17.283, 23.033], [0.813, -15.413, 21.505], [0.813, -15.416, 24.734], [10.515, -28.481, 23.035], [10.516, -26.616, 21.499], [10.514, -26.615, 24.734], [8.898, -25.683, 23.034], [8.896, -23.817, 21.498], [8.897, -23.817, 24.735], [7.281, -22.885, 23.035], [7.282, -21.018, 21.505], [7.282, -21.016, 24.734], [5.666, -20.081, 23.035], [5.666, -18.217, 21.498], [5.665, -18.216, 24.735], [4.048, -17.286, 23.034], [4.045, -15.419, 21.505], [4.048, -15.418, 24.734], [2.431, -14.483, 23.036], [2.435, -12.617, 21.505], [2.432, -12.615, 24.734], [0.815, -11.684, 23.033], [0.813, -9.818, 21.499], [0.815, -9.818, 24.734], [10.51, -22.882, 23.034], [10.514, -21.015, 21.497], [10.513, -21.015, 24.733], [8.898, -20.082, 23.032], [8.897, -18.215, 21.499], [8.896, -18.216, 24.734], [7.28, -17.282, 23.034], [7.28, -15.414, 21.499], [7.279, -15.416, 24.734], [7.266, -16.801, 18.241], [4.442, -14.71, 18.243], [1.628, -12.599, 18.243], [-1.207, -10.497, 18.25], [7.681, -13.308, 18.25], [4.848, -11.189, 18.247], [2.025, -9.108, 18.242], [-0.808, -7.002, 18.232], [8.086, -9.806, 18.242], [5.248, -7.701, 18.241], [2.419, -5.599, 18.251], [-0.401, -3.495, 18.241], [8.489, -6.295, 18.242], [5.67, -4.204, 18.247], [2.822, -2.093, 18.241], [-0.009, -0.01, 18.247], [6.062, -18.432, 15.56], [3.233, -16.332, 15.56], [0.404, -14.233, 15.56], [8.891, -20.532, 15.56], [6.466, -14.932, 15.56], [3.637, -12.833, 15.56], [0.808, -10.733, 15.56], [9.295, -17.032, 15.56], [6.87, -11.433, 15.56], [4.041, -9.333, 15.56], [1.212, -7.233, 15.56], [9.699, -13.533, 15.56], [7.274, -7.933, 15.56], [4.445, -5.833, 15.56], [1.616, -3.733, 15.56], [10.103, -10.033, 15.56], [6.466, -6.066, 12.73], [3.637, -3.966, 12.73], [0.808, -1.867, 12.73], [9.295, -8.166, 12.73], [5.254, -16.566, 12.73], [2.425, -14.466, 12.73], [-0.404, -12.366, 12.73], [8.082, -18.666, 12.73], [5.658, -13.066, 12.73], [2.829, -10.966, 12.73], [0.0, -8.866, 12.73], [8.487, -15.166, 12.73], [6.062, -9.566, 12.73], [3.233, -7.466, 12.73], [0.404, -5.366, 12.73], [8.891, -11.666, 12.73], [5.254, -7.7, 9.84], [2.425, -5.6, 9.84], [-0.404, -3.5, 9.84], [8.082, -9.8, 9.84], [5.658, -4.2, 9.84], [2.829, -2.1, 9.84], [0.0, 0.0, 9.84], [8.487, -6.3, 9.84], [4.445, -14.699, 9.84], [1.616, -12.599, 9.84], [-1.212, -10.499, 9.84], [7.274, -16.799, 9.84], [4.85, -11.199, 9.84], [2.021, -9.1, 9.84], [-0.808, -7.0, 9.84], [7.678, -13.299, 9.84], [4.041, -9.333, 7.19], [1.212, -7.233, 7.19], [9.699, -13.533, 7.19], [6.87, -11.433, 7.19], [4.445, -5.833, 7.19], [1.616, -3.733, 7.19], [10.103, -10.033, 7.19], [7.274, -7.933, 7.19], [3.233, -16.332, 7.19], [0.404, -14.233, 7.19], [8.891, -20.532, 7.19], [6.062, -18.432, 7.19], [3.637, -12.833, 7.19], [0.808, -10.733, 7.19], [9.295, -17.032, 7.19], [6.466, -14.932, 7.19]]}}], "notes_on_the_results": {"notes": ["the sheet is polar, so its ionisation energy and affinity are those of the side that faces the contact; on the free sheet's far side the vacuum level differs from that side's by −0.71 eV, in r²SCAN"]}, "run_times": ["starting structure from the learned potential PET-MAD, 2 runs (121 to 137 atoms): 46 to 51 s each on 16 vCPUs (AMD EPYC).", "r²SCAN+rVV10 relaxation in our DFT code, 2 runs (121 to 137 atoms): 717 to 1,278 s each on 60 vCPUs (Intel Xeon).", "r²SCAN+rVV10 single point in our DFT code, 2 runs (121 to 137 atoms): 255 to 272 s each on 60 vCPUs (AMD EPYC).", "r²SCAN+rVV10 single points on the whole and its two parts in our DFT code, 2 runs (121 to 137 atoms): 250 to 556 s each on 60 vCPUs (Intel Xeon)."]}